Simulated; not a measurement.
{"formula": "BaCa2SnBr8", "space_group": "P2/m", "property": "effective masses", "method": {"name": "r²SCAN+rVV10 without spin–orbit coupling or phonons, as the bare bands' conductivity masses, averaged over each edge's carriers at 300 K", "program": "The DFT code and BoltzTraP2 26.3.1", "known_error": "In our tests against HSE06 with spin–orbit coupling, r²SCAN's mean masses were 8% off for the electrons of 12 semiconductors and 13% off for the holes of nine, which were mostly too light."}, "notes": ["A carrier's mass is the harmonic mean over directions.", "The distance to the next band is the least at one k-point, among the states within 0.1 eV of the edge.", "Spin–orbit coupling on its heavy atoms can change the masses markedly.", "Values are capped at 50 mₑ. A heavier mass is only rough, and the interpolation's noise can make it far too light.", "Coordinates of k are in the reciprocal axes of the conventional cell.", "The remaining notes are on the crystal's structure and ground state.", "The gap of a halide in r²SCAN+rVV10 is typically 25 to 35% too narrow, by our tests.", "With spin–orbit coupling a gap in r²SCAN+rVV10 is usually too narrow, so it needn't be nearer the real one than the gap without."], "values": {"electron_mass_mₑ": 0.99, "electron_masses_by_direction_mₑ": {"at 2° from [10−1]": 0.35, "along [101]": 6.5, "along b": "over 50"}, "electron_density_of_states_mass_mₑ": 3.4, "effective_density_of_conduction_states_at_300_K_per_cm3": 1.5e+20, "conduction_bottom_at": "zone-boundary point k = (0.5, 0.5, 0)", "distance_to_the_next_conduction_band_eV": 0.09, "hole_mass_mₑ": 1.3, "hole_masses_by_direction_mₑ": {"at 14° from [10−1]": 0.64, "along b": 2.5, "at 16° from [101]": 2.5}, "hole_density_of_states_mass_mₑ": 1.4, "effective_density_of_valence_states_at_300_K_per_cm3": 4.3e+19, "valence_top_at": "zone-boundary point k = (0.5, 0.5, 0)", "distance_to_the_next_valence_band_eV": 0.95}, "structure": {"cell": {"a": 6.751, "b": 8.923, "c": 7.015, "beta": 90.38}, "sites": [["Ba", "1a", 0, 0, 0], ["Ca", "2l", 0.5, 0.2562, 0.5], ["Sn", "1b", 0, 0.5, 0], ["Br", "2m", 0.2662, 0, 0.6273], ["Br", "2n", 0.2567, 0.5, 0.6486], ["Br", "4o", 0.2649, 0.2666, 0.1563]], "relaxed_in": "r²SCAN+rVV10", "starting_structure": "a calculated one from the Alexandria database"}, "ground_state": {"method": "r²SCAN+rVV10", "program": "dft", "energy_above_hull_meV_per_atom": 63, "magnetic_order": "none"}, "notes_on_the_results": {"notes": ["Electrons, whose edge lies at the zone-boundary point k = (0.5, 0.5, 0): 0.35 mₑ at 2° from [10−1], 6.55 along [101] and 100 along b, with a harmonic mean of 0.99. Their density-of-states mass, with all bands and valleys, is 3.36 mₑ. At the edge's own wavevector, the next band lies 0.50 eV higher. Among the states within 0.1 eV of the edge, that vertical distance falls to about 0.09 eV."]}, "run_times": {"this_property": ["r²SCAN+rVV10 single point with band energies, 6 runs (12 atoms, 24 k-points): from 12 s (bands at 40 k-points) to 25 s (bands at 320 k-points) on 16 vCPUs (Intel Xeon), summing to 2.0 min.", "BoltzTraP2, band interpolation and Boltzmann transport (12 atoms, 4 bands, 715 irreducible k-points): 17 s on 4 vCPUs (Intel Xeon).", "Together these used 33 vCPU-minutes."]}}